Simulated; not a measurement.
{"formula": "MgRu2O6", "space_group": "P-31m", "property": "magnetocrystalline anisotropy and orbital moments", "method": {"name": "r²SCAN with spin–orbit coupling, in the projected form, by second variation", "program": "dft", "known_error": "On insulators with first-row d³ or high-spin d⁵ ions in our tests, it missed the measured anisotropy by up to 0.35 meV per magnetic atom. On eight of those in the DFT code, second variation missed by up to 0.13 meV, which was half of that crystal's measured value, and gave the wrong sign for one with a tiny anisotropy. r²SCAN has no unique form for spins that can tilt. On 60 random magnets with small cells, in the DFT code but with older PAW data and coarser k-meshes, the spin–orbit part in its multicollinear form, which we trust less, differed from the projected form's by a median of 21%, and had the other sign for 6. In the projected form, second variation came within 10% of self-consistent runs for 56 of the 58 of those that had both."}, "notes": ["With 4d and 5d ions we have set three insulators against measurements, whose sizes are uncertain by a factor of two or three. For SrRu₂O₆ and NaOsO₃ r²SCAN gave the measured easy axis, but a smaller size, by up to about five times, or fifteen with canting left out. For (NH₄)₂ReF₆, with rubidium standing in for its ammonium, it gave about twice the size that a powder's susceptibility suggests, and the other sign.", "The anisotropy is for 0 K, and includes the dipolar energy. We haven't tested the orbital moments against measurements.", "The remaining notes are on the crystal's structure and ground state.", "r²SCAN can choose the wrong magnetic order, or give one to a crystal that really has none."], "caution": "The crystal's structure or ground state is in some doubt; see the notes after the results.", "structure": {"cell": {"a": 5.033, "c": 4.483}, "sites": [["Mg", "1a", 0, 0, 0], ["Ru", "2d", "1/3", "2/3", 0.5], ["O", "6k", 0.3513, 0, 0.2651]], "relaxed_in": "r²SCAN", "starting_structure": "a guess, made by putting other elements into another crystal's structure, and relaxing or resizing it with learned potentials"}, "values": {"anisotropy_constant_MJ_per_m3": 2.93, "anisotropy_energy_meV_per_magnetic_atom": 0.9, "easy_axis": "c", "direction_is_clear_of_the_known_error": true, "orbital_moments_μB": {"spins along c": {"Ru": -0.014}, "spins along [1 −1 0]": {"Ru": -0.008}}}, "ground_state": {"method": "r²SCAN", "program": "dft", "energy_above_hull_meV_per_atom": 50, "magnetic_order": "antiferromagnetic"}, "notes_on_the_results": {"notes": ["In the calculated order, spins are opposed in all of the Ru–Ru pairs at 2.91 Å. The real crystal's pattern can be another.", "Spin–orbit coupling is added to the collinear state by second variation. In r²SCAN the spin moments within atomic spheres are Ru ±1.46 μB. Without spin–orbit coupling, and on a rough k-mesh, the gap is about 0.8 eV.", "The easy axis is c. Spins at right angles to it, along [1 −1 0], cost 0.90 meV per magnetic atom more, so K = 2.93 MJ/m³.", "In meV per magnetic atom, the energy along [1 −1 0] less that along c is made of +0.89 from spin–orbit coupling in second variation and +0.01 from the dipolar fields between the atoms (without a sample's shape). Half the change in each element's spin–orbit energy is Mg +0.00, Ru +0.86, O +0.03. That splits what two elements cause together equally between them, and would add up to the first part if second order were exact.", "Orbital moments are means over a site's atoms, projected on orthogonalised (Löwdin) atomic orbitals, in second variation, and positive where parallel to the atom's spin.", "The dipolar part is summed over the spin density of the run without spin–orbit coupling. It leaves out each atom's field on itself, taking an atom to be all the points that lie nearest to it.", "In its projected form, r²SCAN sees the spin density only along the direction that is being tested, so a tilt of the spins away from that direction has no exchange field.", "The finest k-mesh has 600 points, with a smearing of 0.05 eV. The directions are compared by their free energies at that smearing. The PAW data and the cutoff, of 594 eV, are the defaults of the DFT code.", "The remaining notes are on the crystal's structure and ground state.", "The crystal lies 50 meV per atom above another structure of this formula, one from OQMD in space group P4_2/mnm.", "Without a U, the gap in r²SCAN of a compound with moments on an open d shell can be several times too narrow.", "The ground state leaves out spin–orbit coupling, which is strong on Ru, and can change or remove the moments, and with them the order and any gap."]}, "run_times": {"this_property": ["r²SCAN single point (18 atoms, 75 k-points, spin-polarised): 21 s on 4 vCPUs (Intel Xeon).", "NumPy and SciPy, dipolar sum over the spin density: 19 s on 4 vCPUs (Intel Xeon).", "r²SCAN single point with force-theorem magnetic anisotropy, continued from the converged state (18 atoms, 75 k-points, 600-point k-mesh for the non-self-consistent bands, spin-polarised): 4.8 min on 4 vCPUs (Intel Xeon).", "Together these used 22 vCPU-minutes."]}}